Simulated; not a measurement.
{"formula": "UOs2", "space_group": "Fd-3m", "property": "relaxed structure and formation energy", "method": {"name": "r²SCAN", "program": "dft", "known_error": "On compounds of Pa to Cm in our tests, with or without rVV10, it missed over 50 measured formation enthalpies by 0.07 to 0.08 eV per atom and 147 volumes by 2.2% on average."}, "notes": ["A learned potential took the relaxation's first steps, and DFT finished it. No distortion of lower symmetry was looked for, except any that an order of spins or orbitals brings, so the crystal may be unstable against one.", "The values with spin–orbit coupling rest on a further run, with no atom moved and the spins started along c. All the others leave it out. With Pa to Cm we haven't tested the coupling's effect on the formation energy, which can differ much between functionals.", "The hull is built from a list of measured and predicted phases of these elements, in the same method. Most of those were relaxed by a learned potential and then loosely by DFT, which in a few left the potential's cell as it was.", "In our tests the cohesive energies of 22 transition metals missed by 0.4 eV per atom on average, and a compound carries its elements' errors in proportion.", "In our tests the cohesive energies of Th to Cm missed by up to 1 eV per atom.", "The states at the Fermi level are averaged over about 0.1 eV.", "The formation energy is relative to α-U and hcp Os.", "A real form can lie above another if it is made at high pressure or temperature. DFT can also misrank two forms, as r²SCAN puts rutile above anatase, and hcp Co above bcc.", "A partly filled 5f shell has several states in r²SCAN, and a calculation can end in one that is up to 0.1 eV per atom above the lowest, with another gap and another ranking of the magnetic orders. In our tests, r²SCAN's volumes for metals with moments on uranium ran from 4% too small to 7% too large.", "The moments on uranium are the spins alone, without the orbital moment, which opposes the spin and is usually as large or larger. The real moments on uranium, and their order, may be quite different, and in many such metals they vanish.", "Uranium has no stable isotope, so this crystal is radioactive.", "DFT can miss strong correlation in the 5f bands of uranium, so the real states at the Fermi level may be quite different.", "r²SCAN can give a metal moments that are too large, or that the real one lacks, and can choose the wrong order."], "structure": {"origin_choice": 2, "cell": {"a": 7.522}, "sites": [["U", "8a", 0.125, 0.125, 0.125], ["Os", "16d", 0.5, 0.5, 0.5]], "relaxed_in": "r²SCAN", "before_relaxation": {"source": "a measured one from the Crystallography Open Database", "space_group": "Fd-3m", "origin_choice": 2, "cell": {"a": 7.514}, "sites": [["U", "8a", 0.125, 0.125, 0.125], ["Os", "16d", 0.5, 0.5, 0.5]]}}, "values": {"formation_energy_eV_per_atom": -0.14, "energy_above_hull_meV_per_atom": 42, "cohesive_energy_eV_per_atom": 7.37, "band_gap_eV": 0.0, "states_at_fermi_level_per_eV_per_atom": 1.27, "unenhanced_sommerfeld_coefficient_mJ_per_K2_per_mol_of_atoms": 3.0, "density_g_per_cm3": 19.3, "volume_Å3_per_atom": 17.74, "magnetic_order": "ferromagnetic", "kind_of_order_is_decided_in_this_method": true, "net_moment_μB_per_formula_unit": 2.02, "formation_energy_with_spin_orbit_eV_per_atom": -0.226, "band_gap_with_spin_orbit_eV": 0.0, "states_at_fermi_level_with_spin_orbit_per_eV_per_atom": 1.3, "dimensions_of_bonding": 3, "is_polar": false, "nearest_neighbours_Å": {"Os–Os": 2.66, "U–Os": 3.12}, "neighbours": {"U": "12 Os at 3.12 Å and 4 U at 3.26 Å", "Os": "6 Os at 2.66 Å and 6 U at 3.12 Å [icosahedron]"}, "lowest_mixture_of_other_formulas": [{"formula": "UOs3", "space_group": "Pm-3m", "share_of_atoms": 0.8, "formation_energy_eV_per_atom": -0.172, "structure_is_by_analogy": true}, {"formula": "U2Os", "space_group": "C2/m", "share_of_atoms": 0.2, "formation_energy_eV_per_atom": -0.222, "structure_is_by_analogy": true}], "energy_above_that_mixture_meV_per_atom": 42}, "measured": ["Measured at an unlisted temperature: a = 7.514 Å (Journal of Magnetism and Magnetic Materials 104, 697, 1992; COD 1541227). The relaxed volume is 0.3% larger.", "Measured: density 19.42 g/cm³ (MgCu2 type (C15), 297 K, X-ray powder diffraction).", "Measured: volume 17.68 Å³/atom (diffraction)."], "notes_on_the_results": {"notes": ["Another structure of this formula, one from the Materials Project in space group P6_3/mmc, lies 15 meV per atom below the crystal. That structure has a formation energy of −0.155 eV per atom and 17.7 Å³ per atom, and is listed with 12 atoms in its primitive cell. On its own mesh of k-points, that structure's gap is zero in r²SCAN.", "The relaxed crystal is itself among the listed phases, and the Materials Project or the COD lists a sample in its space group."]}, "run_times": {"relaxation_and_ground_state": ["r²SCAN single point, 8 runs: from 7 s (6 atoms, 432 k-points, light settings) to 55 s (12 atoms, 256 k-points, spin-polarised, light settings) on 4 vCPUs (AMD EPYC), summing to 3.5 min.", "r²SCAN single point, 3 runs (spin-polarised): from 26 s (12 atoms, 216 k-points, light settings) to 64 s (24 atoms, 108 k-points, light settings) on 16 vCPUs (AMD EPYC), summing to 2.0 min.", "r²SCAN relaxation (6 atoms, 7×7×7 k-mesh, spin-polarised, 5 steps): 55 s on 4 vCPUs (AMD EPYC).", "r²SCAN relaxation (12 atoms, 196 k-points, spin-polarised, 7 steps): 75 s on 16 vCPUs (AMD EPYC).", "r²SCAN single point with band energies (6 atoms, 1,024 k-points, bands at 83 k-points, spin-polarised): 47 s on 4 vCPUs (AMD EPYC).", "r²SCAN single point with density of states (6 atoms, 6×6×6 k-mesh, 12×12×12 k-mesh for the density of states, spin-polarised): 22 s on 4 vCPUs (AMD EPYC).", "r²SCAN+SOC single point with density of states (6 atoms, 6×6×6 k-mesh, 12×12×12 k-mesh for the density of states): 66 s on 16 vCPUs (AMD EPYC).", "Together these used 92 vCPU-minutes."]}}